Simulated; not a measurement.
{"formula": "MgAgZn2", "space_group": "I-4m2", "property": "orbital make-up of the electronic states", "method": {"name": "r²SCAN, with Löwdin's projections of the states", "program": "our DFT code", "known_error": "In our tests on 61 crystals, our DFT code and VASP agreed within 0.05 eV on a centre and 1 point on a share nine times in ten, but another choice of orbitals often changes a share by 10 to 60% of itself, and typically moves a centre by 0.1 eV, or by 0.3 for an early metal's d and 0.7 for a metal's p."}, "notes": ["Our DFT code projects the states on free atoms' orbitals, made orthogonal by Löwdin's method, and our own script averages over energy, so counts and shares are approximate.", "A shell's centre is the mean energy of the middle 80% of its filled states, over all its element's atoms, and its marks are the means around their 10% and 90% points. Its count includes its share of the bonds, so a formally empty shell has one too.", "In our tests against measurement (in arXiv:1505.05245 and arXiv:2007.11150), r²SCAN put the d states of Zn and Cd 1.6 to 3.2 eV too high.", "Energies are from the Fermi level, and states are counted down to −12 eV, or −17 for Zn 3d. A shell may have gaps between its marks, so its centre is a mean and needn't be a level. Weight in a distant band can pull a mark far out, and the centre too.", "Densities of states are of both spins, and are converged to about 5%, except beside narrow peaks and in dips. Those at the Fermi level are averaged over about 0.1 eV, so beside a steep edge they take in its tail."], "caution": "Some of these results are doubtful; see the notes after them.", "structure": {"cell": {"a": 4.179, "c": 7.357}, "sites": [["Mg", "2a", 0, 0, 0], ["Ag", "2c", 0, 0.5, 0.25], ["Zn", "2b", 0, 0, 0.5], ["Zn", "2d", 0, 0.5, 0.75]], "relaxed_in": "r²SCAN", "starting_structure": "a calculated one from the Alexandria database"}, "values": {"filled_shells": {"Ag 4d": {"electrons_per_atom": 9.9, "centre_eV": -5.66, "lower_mark_eV": -6.7, "upper_mark_eV": -4.9}, "Zn 3d": {"electrons_per_atom": 10.0, "centre_eV": -7.85, "lower_mark_eV": -8.2, "upper_mark_eV": -7.4}}, "states_at_the_fermi_level_per_eV_per_atom": 0.22, "mean_states_per_eV_per_atom_in_ranges_from_the_fermi_level": {"−1.5 to 0 eV": 0.26, "−0.3 to 0 eV": 0.23, "0 to 0.3 eV": 0.22, "0 to 1.5 eV": 0.27}, "shares_at_the_fermi_level_percent": {"Ag 4d": 3, "Zn 3d": 1, "the rest": 96}, "states_at_the_fermi_level_per_eV_per_atom_of_its_element": {"Ag 4d": 0.026, "Zn 3d": 0.004}}, "ground_state": {"method": "r²SCAN", "program": "our DFT code", "energy_above_hull_meV_per_atom": 78, "magnetic_order": "none"}, "notes_on_the_results": {"notes": ["Within 1.5 eV of the Fermi level the density of states, per eV and atom and averaged over about 0.1 eV, is highest (0.33) at +0.75 eV. Within 1.5 eV of the Fermi level it is lowest (0.22) at the Fermi level.", "The rest of the states lies in shells that aren't named, such as most elements' outer s, or in no orbital, as between the atoms. At the Fermi level it is so large that the named shells are a poor description. Most metals' empty p shells aren't projected on, so their neighbours' counts and shares take in part of that weight.", "The remaining notes are on the crystal's structure and ground state.", "Another structure of this formula, one from OQMD in space group Pmmn, lies 36 meV per atom below the crystal."]}, "run_times": {"this_property": ["Our DFT code, r²SCAN single point with density of states (4 atoms, 10×10×10 k-mesh, 18×18×18 k-mesh for the density of states): 44 s on 4 vCPUs (Intel Xeon)."]}}